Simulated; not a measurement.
{"property": "how strain changes a point defect's energies", "host": "C11b MoSi2", "formula": "MoSi2", "defect": "Al on a site of Si", "symbol": "Al_Si", "method": "Plane-wave PAW DFT, in a supercell of 108 sites with 6×6×4 k-points, Methfessel–Paxton smearing of 0.2 eV and the defect's own symmetry, at 0 K and without vibrations, dispersion or spin–orbit coupling. It started on that site and was rattled and relaxed, and no other site was searched. PBEsol relaxed the atoms to 0.005 eV/Å without strain, and to 0.01 at each strain of the series. r²SCAN and RPBE each moved the atoms again, without strain. Each method has its own lattice and elastic constants, and its cutoff's middle is 390 eV in PBEsol, 450 eV in r²SCAN and 390 eV in RPBE. Each relaxed cell was searched for lower electronic states of that symmetry. A strained one starts from the unstrained structure and magnetic order, so another form may come lower under strain. Dipoles come from the stress less the perfect supercell's, averaged over the defect's own symmetry.", "known_error": "On about 4×4×4 k-points the main method (PBEsol, or RPBE in Fe, Co and Ni) missed 63 measured volumes of solutes and vacancies in elemental metals by just over 25% of their mean size on average, with every clear sign right, which narrowly fails a mark that was set beforehand. It was worst in iron and for both vacancies that were checked, whose contractions came out about twice the measured ones. No compound was checked. The series' departures from straight lines depend on the k-mesh, and are unsure.", "definitions": "Strain and stress are positive in tension. The conventional cell's a lies along x and its b in the plane of x and y, and tensors are listed as xx, yy, zz, yz, xz and xy. The elastic dipole is minus the formation energy's slope in the strain, with the atoms' chemical potentials fixed. The relaxation volume is that energy's slope in the pressure, where 1 Å³ is 6.24 meV/GPa. It's the crystal's change of volume at a fixed number of sites. An atom's listed neighbours are only its nearest, and may leave out bonds that are over about a tenth longer. Under biaxial strain the crystal is a film on the named plane with a free face, and under uniaxial stress a bar along the named direction with free sides, both by linear elasticity.", "notes": ["In this host the slopes under biaxial strain or uniaxial stress may depend on the k-mesh. In three of eight repeats on a finer k-mesh in non-cubic metals, a single defect's slope under biaxial strain or uniaxial stress moved by 12 to 17%, while its volume held."], "host_crystal": {"space_group": "I4/mmm", "a_b_c_Å": {"PBEsol": [3.19, 3.19, 7.82], "r²SCAN": [3.202, 3.202, 7.818], "RPBE": [3.231, 3.231, 7.904]}, "volume_per_atom_Å3": {"PBEsol": 13.27, "r²SCAN": 13.36, "RPBE": 13.75}, "bulk_modulus_GPa": {"PBEsol": 219, "r²SCAN": 218, "RPBE": 198}, "elastic_constants_in_PBEsol_GPa": {"C11": 416, "C12": 121, "C13": 95, "C33": 523, "C44": 206, "C66": 201}}, "structure_in_PBEsol": {"point_group_within_0.04_Å": "4mm", "in_words": "One Al has 5 Si at 2.58 to 2.61 Å and 5 Mo at 2.64 to 2.65 Å, and lies on a site of Si, which in the perfect crystal has 10 neighbours at a mean 2.61 Å.", "nearest_atoms_Å": ["Al 0.00 0.00 0.00", "Si 0.00 0.00 2.58", "Si 1.59 -1.59 -1.31", "Si -1.59 1.59 -1.31", "Si -1.59 -1.59 -1.31", "Si 1.59 1.59 -1.31", "Mo 0.00 0.00 -2.64", "Mo -1.62 1.62 1.34", "Mo 1.62 -1.62 1.34", "Mo 1.62 1.62 1.34", "Mo -1.62 -1.62 1.34"]}, "Bader_charges_and_volumes_in_PBEsol": "Al +1.72 e and 6.1 Å³; the perfect host's Mo +0.04 e and 14.7 Å³; the perfect host's Si -0.02 e and 12.6 Å³", "elastic_dipole_eV": {"PBEsol": [0.7, 0.7, 7.3, 0.0, 0.0, 0.0], "r²SCAN": [0.4, 0.4, 8.0, 0.0, 0.0, 0.0], "RPBE": [0.7, 0.7, 7.2, 0.0, 0.0, 0.0]}, "relaxation_volume_Å3": {"PBEsol": 1.9, "r²SCAN": 1.9, "RPBE": 2.1}, "slopes_of_the_formation_energy": {"meV_per_%_of_biaxial_strain": {"(0 0 1)": {"PBEsol": 12, "r²SCAN": 19, "RPBE": 12}}, "meV_per_%_of_strain_under_uniaxial_stress": {"[1 0 0]": {"PBEsol": 4, "r²SCAN": 7, "RPBE": 4}}}, "agreement_of_the_methods": "Each of the defect's volumes and slopes has 3 methods. Of the 2 that aren't close to zero, they agree on every sign, and their range is a median 24% of the largest size.", "series_in_PBEsol": {"hydrostatic_pressure": {"volume_change_%": [-1.5, 0.0, 1.5], "pressure_GPa": [3.39, 0.0, -3.16], "defect": {"change_in_formation_energy_meV": [40, 0, -39], "mean_distance_from_Al_to_its_5_nearest_Si_Å": [2.59, 2.603, 2.616]}}, "biaxial_strain_on_(0 0 1)": {"strain_%": [-2.0, -1.0, 0.0, 1.0, 2.0], "stress_GPa": [-10.84, -5.22, 0.0, 4.82, 9.27], "volume_change_per_unit_strain": 1.64, "defect": {"change_in_formation_energy_meV": [-19, -11, 0, 12, 25], "mean_distance_from_Al_to_its_5_nearest_Si_Å": [2.58, 2.591, 2.603, 2.614, 2.626]}}, "uniaxial_stress_along_[1 0 0]": {"strain_%": [-1.0, 0.0, 1.0], "stress_GPa": [-3.78, 0.0, 3.65], "volume_change_per_unit_strain": 0.61, "defect": {"change_in_formation_energy_meV": [-8, 0, 1], "mean_distance_from_Al_to_its_5_nearest_Si_Å": [2.599, 2.603, 2.607]}}}, "run_times": ["PBEsol relaxation, in the DFT code (108 atoms): 27 s on 32 vCPUs (AMD EPYC).", "PBEsol relaxation and search for lower states of the perfect supercell, in the DFT code (108 atoms): 67 s on 32 vCPUs (AMD EPYC).", "PBEsol relaxation and search for lower states, in the DFT code (108 atoms): 206 s on 32 vCPUs (AMD EPYC).", "PBEsol relaxations and searches for lower states under strain of the perfect supercell, in the DFT code, 3 runs (108 atoms): 133 to 243 s each on 32 vCPUs (AMD EPYC).", "PBEsol relaxations and searches for lower states under strain, in the DFT code, 3 runs (108 atoms): 398 to 631 s each on 32 vCPUs (AMD EPYC).", "r²SCAN relaxation and search for lower states of the perfect supercell, in the DFT code (108 atoms): 162 s on 32 vCPUs (AMD EPYC).", "r²SCAN relaxation and search for lower states, in the DFT code (108 atoms): 316 s on 32 vCPUs (AMD EPYC).", "RPBE relaxation and search for lower states of the perfect supercell, in the DFT code (108 atoms): 75 s on 32 vCPUs (AMD EPYC).", "RPBE relaxation and search for lower states, in the DFT code (108 atoms): 232 s on 32 vCPUs (AMD EPYC)."]}